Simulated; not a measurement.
{"subject": "A step of wet etching: the Si–Cl bond of Si(SiH₃)₃–Cl, attacked in water by HF₂⁻, with 4 further water molecules", "context": "The cluster is a free molecule that stands for one site of silicon after a halogen's etch, with no lattice to hold it. The etchant is met in buffered and dilute HF. Clusters and etchants are crossed systematically, so this needn't be a workable etch, and one step's rate isn't a film's etch rate.", "cluster_smiles": "[SiH3][Si:1]([SiH3])([SiH3])[Cl:2]", "etchant_smiles": "[F-:3].F", "numbered_atoms": "1 is the centre, 2 leaves it, and 3 or an atom like it attacks. Protons on N, O, S and halogens are free to move, so the names are of the starting forms.", "total_charge": -1, "method": {"search": "A learned potential (OrbMol-v2), with a correction for the solvent that we fitted to DFT, searched at random for the complexes, intermediates and saddles, with protons passing directly or by way of the other molecules. It kept only paths on which the named etchant breaks the named bond, though a water may bind the centre too, and which leave the cluster's other bonds whole. So an attack by another of the molecules, on another bond or on a capping group may be faster. Most of that search ran on a quicker network that we taught to copy the potential, which then refined the lowest. All structures are closed shells, so no path by way of radicals, or of the solid's own electrons and holes, was searched.", "structures_and_vibrations": "B3LYP-D4 in PySCF, in a C-PCM continuum of water with SMD's radii (but at least 2 Å for metals), then converged the lowest candidates, followed each saddle downhill to both its ends by relaxations in short steps, and gave the vibrations, by differences of its forces. Its basis is def2-SVP on H to F, and def2-TZVP on heavier atoms without the main groups' f functions, with diffuse functions on N, chalcogens and halogens. Every structure, vibration and energy here is from DFT or beyond. ", "energies": "Final energies are single points by PySCF, in the def2-TZVPD basis with density fitting, in SMD's continuum of water at 25 °C, with SMD18's radii for Br and I and at least 2 Å for each metal. Elements past Kr have def2's scalar-relativistic core potentials, and there is no other relativity, no spin–orbit coupling and no counterpoise correction. The second continuum is C-PCM, with 1.2 times the van der Waals radii (1.32 Å for H, and at least 2.4 Å for metals) and no surface tensions. The values in a vacuum are on the same structures. There most ions with two or more negative charges don't bind their last electrons, which only the basis holds in. CCSD(T) is a composite estimate of its basis limit in a vacuum, with ωB97M-V's solvation energy added: Hartree–Fock in quadruple zeta, MP2's correlation extrapolated from triple and quadruple zeta (both by PySCF), and Psi4's DLPNO-CCSD(T) less its local MP2 in triple zeta, with its normal cut-offs, but for a tight one on pairs and looser ones on triples. The bases are jun-cc-pV(n+d)Z for H, B to F and Al to Cl, cc-pwCVnZ for the d block, and aug-cc-pwCVnZ less its highest diffuse shell for the heavier p block, with core potentials from Cu on. The d block's outer cores and the heavier p block's d shells are correlated, and other cores are frozen. On 14 small reactions of ours, the local approximation was 0.014 eV (0.6% of their mean size) from canonical CCSD(T) on average, and at most 0.04 eV (3%), and bound every complex a little too weakly.", "charges_and_bond_orders": "Charges, Wiberg's bond orders (both in intrinsic atomic orbitals) and frontier levels are ωB97M-V's in SMD. Atoms are numbered by their lines in that point's own structure, and angles are in degrees.", "free_energies": "A free energy adds to each method's energy the zero-point and thermal terms of a rigid rotor and harmonic oscillator, with Grimme's free-rotor entropy for soft modes, at 1 mol/L. Each state is the lowest arrangement that was found for it, with no symmetry number or entropy of conformers, so values are for one bond. Changes of conformer and of hydrogen bonds, the moves of protons away from an intermediate's centre or within the reactants' and products' complexes, and a metal's uptake of water are all taken to be fast.", "barriers_and_rates": "The barrier is the largest rise in free energy along the path, from the separate reactants, their complex, or any intermediate that is reached before that rise's top. B3LYP-D4, with estimated thermal terms, judges which minima off the path are so reached. But where such a minimum seemed deep enough to raise the barrier, and its way in lay within about 30 kJ/mol of that top, ωB97M-V at 25 °C settles it for all methods. Every method's barrier is along the path that is lowest by ωB97M-V, which needn't be its own lowest. Rates are Eyring's, with no tunnelling or recrossing. The continuum is that of pure water at 25 °C at every temperature, which is a rough stand-in for a hot or concentrated bath, and its own entropy is counted in the energy. Bringing molecules together costs a gas's entropy here, so a barrier from the separate reactants probably grows too fast with temperature, by roughly 15 kJ/mol in 100 K, and these rates give no reliable activation energy."}, "known_errors": "These calculations missed their check against measurements, in every method. On 31 measured rates of molecules in water, ωB97M-V's barriers are 13 kJ/mol (17%) off on average, which is over a hundredfold in rate. It orders 49 of 53 clearly different pairs of molecules' rates rightly, but its differences are about as far off as the measured ones are large. Against 19 etch rates of Si, Ge and their compounds, each taken as one site's barrier, it's 27 kJ/mol (30%) off, and orders only 16 of 21 clear pairs rightly, so it doesn't predict selectivities. Its 22 activation energies are 30 kJ/mol (51%) too low on average. No molecule tested an oxidation, fluoride's attack on Si, or any bond of Si or Ge but Si–O, and nothing tested HfO₂, ZrO₂, a low-k film or any III–V compound but AlN. In our own tests, three new searches in place of the one, with an earlier and less thorough way of following them up, moved 102 barriers by 4 kJ/mol (6%) on average, 13 of them by over 10, and by at most 26. Converging and vibrating the structures again in a triple-zeta basis on every atom moved 21 smaller cases' barriers by 1.2 kJ/mol (1.4%) on average, and by at most 4. The forces leave out the grid's response. Adding it, on a finer grid, moved 34 structures' free energies by 0.3 kJ/mol on average (0.4% of a typical barrier), and by at most 3.", "separate_reactants": {"about": "The zero of every level is the cluster alone at 1 mol/L, and the etchant together with its waters at 1 mol/L, each in the continuum. The etchant's waters are arranged as in a further search, for forms with fewer hydrogen bonds, whose softer vibrations lower the free energy. ", "cluster": {"centre": "Si2", "centre's_charge": 0.22, "centre's_neighbours": [{"atoms": "Si2–Cl5", "group": "Cl, which leaves", "length_ang": 2.128, "bond_order": 0.82, "charge": -0.38, "hydrogen_bonds_accepted": 0}, {"atoms": "Si2–Si1", "group": "SiH₃", "length_ang": 2.348, "bond_order": 0.97, "charge": 0.42, "angle_from_the_leaving_atom": 107}, {"atoms": "Si2–Si3", "group": "SiH₃", "length_ang": 2.348, "bond_order": 0.97, "charge": 0.41, "angle_from_the_leaving_atom": 106}, {"atoms": "Si2–Si4", "group": "SiH₃", "length_ang": 2.348, "bond_order": 0.97, "charge": 0.42, "angle_from_the_leaving_atom": 107}], "highest_filled_eV": -9.617, "lowest_empty_eV": 0.582}, "etchant_with_its_waters": {"molecules": "HF₂⁻ + 4 H₂O", "highest_filled_eV": -11.241, "imaginary_modes_counted_as_real_per_cm": ["29i", "7i"]}}, "mechanism": "associative: the centre takes a new group, and the bond breaks afterwards", "lowest_path_found": [{"point": "the reactants' complex", "molecules": "Si₄H₉Cl + HF₂⁻ + 4 H₂O", "free_energy_at_25_C_kJ_per_mol": {"ωB97M-V": 23.2, "PBE0-D3(BJ)": 30.6, "r²SCAN-D4": 24.2, "LC-ωPBE-D3(BJ)": 30.6, "ωB97M-V in C-PCM": 23.8}, "energy_without_thermal_terms_by_ωB97M-V_kJ_per_mol": -47.7, "centre": "Si2", "centre's_charge": 0.25, "centre's_neighbours": [{"atoms": "Si2–Cl5", "group": "Cl, which leaves", "length_ang": 2.179, "bond_order": 0.73, "charge": -0.44, "hydrogen_bonds_accepted": 0}, {"atoms": "Si2–Si1", "group": "SiH₃", "length_ang": 2.345, "bond_order": 0.97, "charge": 0.43, "angle_from_the_leaving_atom": 104}, {"atoms": "Si2–Si3", "group": "SiH₃", "length_ang": 2.345, "bond_order": 0.98, "charge": 0.42, "angle_from_the_leaving_atom": 99}, {"atoms": "Si2–Si4", "group": "SiH₃", "length_ang": 2.344, "bond_order": 0.97, "charge": 0.43, "angle_from_the_leaving_atom": 104}]}, {"point": "held point 1", "what": "No clearly lower saddle was found for this part, in which Si2–F6 forms. So B3LYP-D4 held that bond at a series of lengths, and relaxed each structure from its neighbour, starting from an arrangement that the learned potential had searched for. This is that scan's highest point.", "scan's_lengths_ang": [1.79, 1.94, 2.1, 2.27, 2.43], "scan's_B3LYP-D4_energies_above_a_minimum_with_the_bond_whole_kJ_per_mol": [22.9, 25.0, 31.5, 33.1, 32.6], "free_energy_at_25_C_kJ_per_mol": {"ωB97M-V": 28.5, "PBE0-D3(BJ)": 36.1, "r²SCAN-D4": 29.9, "LC-ωPBE-D3(BJ)": 38.6, "ωB97M-V in C-PCM": 23.5}, "energy_without_thermal_terms_by_ωB97M-V_kJ_per_mol": -45.3, "centre": "Si2", "centre's_charge": 0.28, "centre's_neighbours": [{"atoms": "Si2–Cl5", "group": "Cl, which leaves", "length_ang": 2.237, "bond_order": 0.65, "charge": -0.49, "hydrogen_bonds_accepted": 0}, {"atoms": "Si2–Si1", "group": "SiH₃", "length_ang": 2.342, "bond_order": 0.98, "charge": 0.42, "angle_from_the_leaving_atom": 95}, {"atoms": "Si2–Si3", "group": "SiH₃", "length_ang": 2.341, "bond_order": 0.97, "charge": 0.42, "angle_from_the_leaving_atom": 101}, {"atoms": "Si2–Si4", "group": "SiH₃", "length_ang": 2.341, "bond_order": 0.97, "charge": 0.42, "angle_from_the_leaving_atom": 100}, {"atoms": "Si2–F6", "group": "F", "length_ang": 2.271, "bond_order": 0.15, "charge": -0.61, "hydrogen_bonds_accepted": 2, "angle_from_the_leaving_atom": 178}]}, {"point": "intermediate 1", "what": "an adduct", "molecules": "Si₄H₉ClF⁻ + HF + 4 H₂O", "free_energy_at_25_C_kJ_per_mol": {"ωB97M-V": -6.3, "PBE0-D3(BJ)": -0.5, "r²SCAN-D4": -4.1, "LC-ωPBE-D3(BJ)": 3.1, "ωB97M-V in C-PCM": -17.1}, "energy_without_thermal_terms_by_ωB97M-V_kJ_per_mol": -81.5, "centre": "Si2", "centre's_charge": 0.47, "centre's_neighbours": [{"atoms": "Si2–Cl5", "group": "Cl, which leaves", "length_ang": 2.701, "bond_order": 0.26, "charge": -0.7, "hydrogen_bonds_accepted": 0}, {"atoms": "Si2–Si1", "group": "SiH₃", "length_ang": 2.338, "bond_order": 0.97, "charge": 0.39, "angle_from_the_leaving_atom": 80}, {"atoms": "Si2–Si3", "group": "SiH₃", "length_ang": 2.338, "bond_order": 0.97, "charge": 0.4, "angle_from_the_leaving_atom": 80}, {"atoms": "Si2–Si4", "group": "SiH₃", "length_ang": 2.339, "bond_order": 0.97, "charge": 0.39, "angle_from_the_leaving_atom": 80}, {"atoms": "Si2–F6", "group": "F", "length_ang": 1.732, "bond_order": 0.46, "charge": -0.62, "hydrogen_bonds_accepted": 1, "angle_from_the_leaving_atom": 180}]}, {"point": "held point 2", "what": "No clearly lower saddle was found for this part, in which Si2–Cl5 breaks. So B3LYP-D4 held that bond at a series of lengths, and relaxed each structure from its neighbour, starting from an arrangement that the learned potential had searched for. All of that scan lies under a minimum with the bond whole, in another arrangement, so this is that minimum, with the bond held. Any barrier between the two arrangements isn't counted.", "scan's_lengths_ang": [2.71, 2.73, 2.88], "scan's_B3LYP-D4_energies_above_a_minimum_with_the_bond_whole_kJ_per_mol": [-5.5, -6.0, -8.9], "free_energy_at_25_C_kJ_per_mol": {"ωB97M-V": -5.9, "PBE0-D3(BJ)": -0.1, "r²SCAN-D4": -3.7, "LC-ωPBE-D3(BJ)": 3.6, "ωB97M-V in C-PCM": -16.7}, "energy_without_thermal_terms_by_ωB97M-V_kJ_per_mol": -81.5, "centre": "Si2", "centre's_charge": 0.47, "centre's_neighbours": [{"atoms": "Si2–Cl5", "group": "Cl, which leaves", "length_ang": 2.701, "bond_order": 0.26, "charge": -0.7, "hydrogen_bonds_accepted": 0}, {"atoms": "Si2–Si1", "group": "SiH₃", "length_ang": 2.338, "bond_order": 0.97, "charge": 0.39, "angle_from_the_leaving_atom": 80}, {"atoms": "Si2–Si3", "group": "SiH₃", "length_ang": 2.338, "bond_order": 0.97, "charge": 0.4, "angle_from_the_leaving_atom": 80}, {"atoms": "Si2–Si4", "group": "SiH₃", "length_ang": 2.339, "bond_order": 0.97, "charge": 0.39, "angle_from_the_leaving_atom": 80}, {"atoms": "Si2–F6", "group": "F", "length_ang": 1.732, "bond_order": 0.46, "charge": -0.62, "hydrogen_bonds_accepted": 1, "angle_from_the_leaving_atom": 180}]}, {"point": "the products' complex", "molecules": "Si₄H₉F + Cl⁻ + HF + 4 H₂O", "free_energy_at_25_C_kJ_per_mol": {"ωB97M-V": -16.4, "PBE0-D3(BJ)": -10.3, "r²SCAN-D4": -16.0, "LC-ωPBE-D3(BJ)": -5.9, "ωB97M-V in C-PCM": -26.2}, "energy_without_thermal_terms_by_ωB97M-V_kJ_per_mol": -92.2, "centre": "Si2", "centre's_charge": 0.52, "centre's_neighbours": [{"atoms": "Si2–Cl5", "group": "Cl, which leaves", "length_ang": 2.971, "bond_order": 0.14, "charge": -0.67, "hydrogen_bonds_accepted": 2}, {"atoms": "Si2–Si1", "group": "SiH₃", "length_ang": 2.348, "bond_order": 0.97, "charge": 0.39}, {"atoms": "Si2–Si3", "group": "SiH₃", "length_ang": 2.349, "bond_order": 0.97, "charge": 0.39}, {"atoms": "Si2–Si4", "group": "SiH₃", "length_ang": 2.347, "bond_order": 0.97, "charge": 0.38}, {"atoms": "Si2–F6", "group": "F", "length_ang": 1.682, "bond_order": 0.53, "charge": -0.62, "hydrogen_bonds_accepted": 0}], "imaginary_modes_counted_as_real_per_cm": ["10i"]}], "barrier": {"at_25_C_kJ_per_mol": {"ωB97M-V": 28.5, "PBE0-D3(BJ)": 36.1, "r²SCAN-D4": 29.9, "LC-ωPBE-D3(BJ)": 38.6, "ωB97M-V in C-PCM": 23.8}, "range_over_the_methods_kJ_per_mol": 14.8, "that_range_as_percent_of_ωB97M-V's_barrier": 52, "by_ωB97M-V_it_runs": "from the separate reactants to held point 1", "its_parts_by_ωB97M-V_kJ_per_mol": {"energy_in_a_vacuum": -109.9, "the_continuum": 64.6, "zero_point_energy": 12.3, "thermal_enthalpy": -3.6, "minus_T_times_entropy": 65.1}, "the_same_rise_by_the_structures'_B3LYP-D4_kJ_per_mol": 41.8}, "rates": [{"celsius": 25, "barrier_by_ωB97M-V_kJ_per_mol": 28.5, "log10_of_the_rate_per_second_with_1_mol_per_L_of_etchant": {"ωB97M-V": 7.8, "PBE0-D3(BJ)": 6.5, "r²SCAN-D4": 7.6, "LC-ωPBE-D3(BJ)": 6.0, "ωB97M-V in C-PCM": 8.6}, "log10_of_the_dilute_rate_constant_from_the_separate_reactants_by_ωB97M-V_L_per_mol_s": 7.8}, {"celsius": 80, "barrier_by_ωB97M-V_kJ_per_mol": 40.4, "log10_of_the_rate_per_second_with_1_mol_per_L_of_etchant": {"ωB97M-V": 6.9, "PBE0-D3(BJ)": 5.8, "r²SCAN-D4": 6.7, "LC-ωPBE-D3(BJ)": 5.4, "ωB97M-V in C-PCM": 7.6}}], "ways_into_side_wells": [{"from": "the reactants' complex", "to": "an adduct", "point": "held point 3", "what": "No lower saddle was found for this part, in which Si2–O11 forms. In its place this is the structure relaxed with Si2–O11 held apart, from which DFT falls to the bonded side when it's let go.", "force_left_on_that_bond_eV_per_ang": 0.1, "free_energy_at_25_C_kJ_per_mol": {"ωB97M-V": 37.9, "PBE0-D3(BJ)": 41.5, "r²SCAN-D4": 35.8, "LC-ωPBE-D3(BJ)": 43.1, "ωB97M-V in C-PCM": 35.1}, "energy_without_thermal_terms_by_ωB97M-V_kJ_per_mol": -31.4, "centre": "Si2", "centre's_charge": 0.23, "centre's_neighbours": [{"atoms": "Si2–Cl5", "group": "Cl, which leaves", "length_ang": 2.144, "bond_order": 0.79, "charge": -0.4, "hydrogen_bonds_accepted": 0}, {"atoms": "Si2–Si1", "group": "SiH₃", "length_ang": 2.347, "bond_order": 0.97, "charge": 0.42, "angle_from_the_leaving_atom": 103}, {"atoms": "Si2–Si3", "group": "SiH₃", "length_ang": 2.346, "bond_order": 0.97, "charge": 0.41, "angle_from_the_leaving_atom": 104}, {"atoms": "Si2–Si4", "group": "SiH₃", "length_ang": 2.353, "bond_order": 0.96, "charge": 0.43, "angle_from_the_leaving_atom": 106}, {"atoms": "Si2–O11", "group": "OH₂", "length_ang": 3.367, "bond_order": 0, "charge": -0.84, "hydrogen_bonds_accepted": 0, "angle_from_the_leaving_atom": 170}]}], "net_reaction": {"about": "That bond's reaction with the neutral reagent, between separate molecules in the continuum with no explicit water, each at 1 mol/L but for water, which is pure. Against eight measured equilibria, ωB97M-V's net reactions are 28 kJ/mol (109%) too favourable for the four in which HF replaces a borate's OH, and 6 (47%) off on average for the rest. Against the NBS tables (Wagman et al., J. Phys. Chem. Ref. Data 11, Suppl. 2, 1982), ωB97M-V in SMD hydrates a lone HF 14 kJ/mol (43%) too weakly, and a water 4 kJ/mol (16%) too strongly, which by itself makes the side with HF too high.", "smiles": "F + [SiH3][Si]([SiH3])([SiH3])Cl >> Cl + F[Si]([SiH3])([SiH3])[SiH3]", "free_energy_at_25_C_kJ_per_mol": {"ωB97M-V": -9.4, "PBE0-D3(BJ)": -1.6, "r²SCAN-D4": -11.5, "LC-ωPBE-D3(BJ)": -6.6, "CCSD(T)": -6.7, "ωB97M-V in C-PCM": -12.8}, "energy_without_thermal_terms_by_ωB97M-V_kJ_per_mol": -3.2}, "other_saddles_or_held_points": {"about": "These are the structures' own B3LYP-D4 energies, with no thermal terms, above the reactants' complex. None is on the paths above.", "list": [{"between": ["intermediate 1", "an adduct"], "is_a_saddle": true, "energy_kJ_per_mol": 19.5, "changing_bonds_ang": ["Si–F 3.15", "Si–O 3.52"]}]}, "starts_in_the_search": 10461, "doubts": ["Some of these results are doubtful; see the notes after them."], "series": ["Si–Cl, with H or SiH₃ on the centre, in which what changes is the number of SiH₃ groups on the centre", "Si(SiH₃)₃–Cl with each etchant"], "structures_ang": {"the separate cluster": ["Si 0.657 1.879 1.065", "Si -0.379 0.236 -0.254", "Si 1.070 -0.647 -1.876", "Si -1.388 -1.443 1.040", "Cl -1.948 1.209 -1.313", "H -0.328 2.460 2.014", "H 1.196 2.957 0.197", "H 1.770 1.257 1.828", "H 1.616 0.451 -2.715", "H 2.188 -1.349 -1.195", "H 0.336 -1.608 -2.739", "H -2.103 -2.399 0.157", "H -0.334 -2.166 1.799", "H -2.352 -0.836 1.992"], "the reactants' complex": ["Si 0.702 -1.506 2.427", "Si 1.568 -1.694 0.256", "Si 2.635 0.214 -0.591", "Si 0.220 -2.838 -1.283", "Cl 3.304 -2.987 0.502", "F -0.602 -0.324 0.022", "F -2.798 -0.854 0.674", "O -0.637 3.489 -1.341", "O -3.089 1.664 2.002", "O -1.025 0.947 -2.304", "O -0.479 2.182 1.132", "H -0.620 -2.177 2.519", "H 0.550 -0.083 2.818", "H 1.620 -2.159 3.399", "H 1.706 1.310 -0.953", "H 3.600 0.715 0.425", "H 3.406 -0.179 -1.802", "H -1.071 -3.236 -0.666", "H -0.052 -1.987 -2.470", "H 0.908 -4.072 -1.752", "H -1.844 -0.652 0.389", "H 0.231 3.815 -1.623", "H -0.737 2.610 -1.786", "H -2.184 1.951 1.739", "H -3.160 0.776 1.604", "H -0.837 0.433 -1.483", "H -0.377 0.629 -2.950", "H -0.513 2.742 0.324", "H -0.425 1.269 0.776"], "held point 1": ["Si -0.905 1.106 -2.950", "Si -0.836 -1.073 -2.095", "Si 1.117 -2.296 -2.508", "Si -2.054 -1.548 -0.153", "Cl -2.205 -1.948 -3.632", "F 0.518 -0.215 -0.486", "F 1.737 -1.296 1.206", "O -0.298 2.054 0.759", "O 1.960 2.763 2.148", "O 1.487 0.343 3.450", "O -1.197 0.926 3.160", "H 0.093 2.022 -2.341", "H -2.262 1.679 -2.739", "H -0.657 1.053 -4.416", "H 1.451 -3.146 -1.334", "H 0.973 -3.182 -3.694", "H 2.258 -1.375 -2.754", "H -2.476 -0.284 0.506", "H -3.277 -2.340 -0.451", "H -1.225 -2.321 0.808", "H 1.206 -0.843 0.466", "H -0.010 1.258 0.259", "H -0.735 1.685 1.560", "H 2.730 2.752 1.561", "H 1.182 2.580 1.560", "H 1.766 1.203 3.058", "H 1.620 -0.297 2.723", "H -1.690 0.110 2.986", "H -0.270 0.632 3.344"], "intermediate 1": ["Si -1.562 -2.493 0.944", "Si 0.537 -1.943 0.071", "Si 1.999 -3.714 -0.371", "Si 1.499 0.055 0.814", "Cl 1.223 -2.635 2.590", "F 0.088 -1.492 -1.540", "F -0.561 2.453 -2.915", "O -1.629 0.613 -1.845", "O 0.774 3.962 -1.086", "O -0.596 3.470 1.239", "O -2.205 1.359 0.642", "H -2.620 -2.369 -0.104", "H -1.939 -1.560 2.041", "H -1.615 -3.885 1.458", "H 3.364 -3.434 0.145", "H 1.513 -4.985 0.226", "H 2.126 -3.943 -1.843", "H 2.928 -0.140 1.176", "H 1.460 1.093 -0.259", "H 0.783 0.611 1.990", "H -1.025 1.635 -2.439", "H -1.017 -0.152 -1.801", "H -1.833 0.855 -0.894", "H 0.327 3.414 -1.770", "H 1.665 3.587 -1.016", "H 0.055 3.200 1.905", "H -0.066 3.650 0.423", "H -1.605 2.107 0.898", "H -2.071 0.681 1.322"], "held point 2": ["Si -1.562 -2.493 0.944", "Si 0.537 -1.943 0.071", "Si 1.999 -3.714 -0.371", "Si 1.499 0.055 0.814", "Cl 1.223 -2.635 2.590", "F 0.088 -1.492 -1.540", "F -0.561 2.453 -2.915", "O -1.629 0.613 -1.845", "O 0.774 3.962 -1.086", "O -0.596 3.470 1.239", "O -2.205 1.359 0.642", "H -2.620 -2.369 -0.104", "H -1.939 -1.560 2.041", "H -1.615 -3.885 1.458", "H 3.364 -3.434 0.145", "H 1.513 -4.985 0.226", "H 2.126 -3.943 -1.843", "H 2.928 -0.140 1.176", "H 1.460 1.093 -0.259", "H 0.783 0.611 1.990", "H -1.025 1.635 -2.439", "H -1.017 -0.152 -1.801", "H -1.833 0.855 -0.894", "H 0.327 3.414 -1.770", "H 1.665 3.587 -1.016", "H 0.055 3.200 1.905", "H -0.066 3.650 0.423", "H -1.605 2.107 0.898", "H -2.071 0.681 1.322"], "the products' complex": ["Si -1.138 -1.652 2.783", "Si -2.365 0.084 1.785", "Si -3.878 -0.611 0.128", "Si -1.100 1.974 1.205", "Cl -0.615 -0.910 -0.402", "F -3.354 0.632 3.029", "F 3.560 -1.811 -1.318", "O 0.849 1.165 -2.363", "O 2.396 -0.598 0.380", "O 2.629 -0.576 -3.588", "O 2.664 1.941 -0.477", "H -1.377 -2.958 2.118", "H -1.567 -1.795 4.206", "H 0.320 -1.371 2.790", "H -3.754 -2.061 -0.167", "H -3.709 0.155 -1.133", "H -5.273 -0.375 0.606", "H -1.537 3.130 2.044", "H -1.293 2.363 -0.215", "H 0.348 1.770 1.459", "H 3.052 -1.290 -0.563", "H 0.301 0.574 -1.803", "H 1.439 0.546 -2.857", "H 2.538 0.367 0.165", "H 1.430 -0.742 0.223", "H 2.985 -1.081 -2.826", "H 2.204 -1.240 -4.152", "H 1.983 1.785 -1.184", "H 2.259 2.583 0.127"], "held point 3": ["Si -0.412 3.651 -0.108", "Si 1.247 2.129 0.555", "Si 0.481 0.409 1.955", "Si 2.631 1.387 -1.198", "Cl 2.493 3.308 1.842", "F 1.466 -2.931 0.161", "F 0.266 -2.261 -1.678", "O -2.115 -2.505 -0.362", "O -0.615 -3.410 1.858", "O -2.730 0.168 -0.352", "O -0.327 0.390 -1.860", "H -1.430 3.023 -0.985", "H 0.234 4.773 -0.838", "H -1.080 4.196 1.103", "H 1.653 -0.340 2.478", "H -0.248 1.012 3.102", "H -0.418 -0.516 1.233", "H 2.240 2.004 -2.489", "H 2.606 -0.091 -1.316", "H 4.026 1.805 -0.888", "H 0.921 -2.607 -0.718", "H -1.743 -2.831 0.488", "H -1.321 -2.447 -0.940", "H 0.201 -3.286 1.322", "H -0.681 -4.367 1.994", "H -3.529 0.280 -0.888", "H -2.590 -0.811 -0.301", "H -1.169 0.419 -1.359", "H -0.057 -0.552 -1.809"]}, "notes_on_the_results": {"doubts": ["The highest point of the climb is held point 1, and no saddle, so the barrier is only a rough one."]}, "run_times": ["search by a learned potential (OrbMol-v2) plus a model of solvation (29 atoms): 561 s on 32 vCPUs (Intel Xeon).", "convergence of saddles, with the descents to their ends, by B3LYP-D4 in C-PCM water, in PySCF, 4 runs (29 atoms): 525 to 622 s each on 16 vCPUs (AMD EPYC, Intel Xeon).", "relaxation of the lowest candidates by B3LYP-D4 in C-PCM water, in PySCF, 3 runs (29 atoms): 433 to 660 s each on 16 vCPUs (AMD EPYC, Intel Xeon).", "vibrations by B3LYP-D4 in C-PCM water, in PySCF, 7 runs (29 atoms): 557 to 1,444 s each on 32 vCPUs (AMD EPYC, Intel Xeon).", "def2-TZVPD single points in PySCF, in four functionals in SMD water, and in ωB97M-V also in C-PCM and a vacuum, 8 runs (29 atoms): 463 to 869 s each on 8 vCPUs (AMD EPYC, Intel Xeon).", "search by a learned potential (OrbMol-v2) plus a model of solvation, 6 runs (14 to 29 atoms): 19 to 1,439 s each on 16 vCPUs (AMD EPYC).", "relaxed scan of a bond by B3LYP-D4 in C-PCM water, in PySCF, 2 runs (29 atoms): 152 to 1,036 s each on 16 vCPUs (AMD EPYC, Intel Xeon).", "relaxation of the lowest candidates by B3LYP-D4 in C-PCM water, in PySCF, 6 runs (2 to 15 atoms): 12 to 178 s each on 4 vCPUs (AMD EPYC, Intel Xeon).", "vibrations by B3LYP-D4 in C-PCM water, in PySCF, 2 runs (14 atoms): 146 to 177 s each on 16 vCPUs (AMD EPYC).", "vibrations by B3LYP-D4 in C-PCM water, in PySCF, 4 runs (2 to 15 atoms): 7 to 337 s each on 4 vCPUs (AMD EPYC, Intel Xeon).", "def2-TZVPD single points in PySCF, in four functionals in SMD water, and in ωB97M-V also in C-PCM and a vacuum, 6 runs (2 to 15 atoms): 9 to 156 s each on 4 vCPUs (AMD EPYC).", "search by a learned potential (OrbMol-v2) plus a model of solvation, 2 runs (2 atoms): 9 to 11 s each on 4 vCPUs (AMD EPYC)."]}